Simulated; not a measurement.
{"formula": "Yb3SbIBr2", "space_group": "P4/mmm", "property": "Mössbauer parameters", "of": {"nucleus": "121Sb"}, "method": {"name": "r²SCAN+rVV10", "program": "dft", "known_error": "In our tests its isomer shifts missed 16 measured ones by 0.5 mm/s on average, and its quadrupole couplings missed 83 measured ones of various elements, three of them Sb's, by 10% in the median."}, "notes": ["The parameters are for atoms at rest. Velocities are for the γ ray of 37.13 keV. The coupling is eQVzz, for the ground level's tabulated quadrupole moment Q of −543 mb (Stone, IAEA, INDC(NDS)-0833, 2021).", "The isomer shift is against InSb, from the density at the nucleus by a straight line that is fitted to the measured shifts of 16 sites. In our tests that line put InSb itself at +0.47 mm/s, and not at zero. How well it ranks similar crystals hasn't been tested.", "Spin–orbit coupling is left out, which can move the gradients at and beside Yb, Sb and I. In our tests it moved some heavy elements' by next to nothing, and Bi's in Bi₂Se₃ by over half.", "The remaining notes are on the crystal's structure and ground state.", "r²SCAN binds trivalent Yb too weakly, by about 0.6 eV for each Yb atom beyond its usual error, and divalent YbCl₂ by 0.4, in our tests against measurement."], "caution": "The crystal's structure or ground state is in some doubt; see the notes after the results.", "values": {"sites": {"Sb": {"isomer_shift_mm_per_s": 1.88, "quadrupole_coupling_mm_per_s": 1.17, "Vzz_1e21_V_per_m2": -2.68, "asymmetry": 0, "Vzz_axis": "along c (towards a neighbouring Yb)"}}}, "structure": {"cell": {"a": 6.124, "c": 5.974}, "sites": [["Yb", "1a", 0, 0, 0], ["Yb", "2e", 0, 0.5, 0.5], ["Sb", "1b", 0, 0, 0.5], ["I", "1d", 0.5, 0.5, 0.5], ["Br", "2f", 0, 0.5, 0]], "relaxed_in": "r²SCAN+rVV10", "starting_structure": "a calculated one from the Open Quantum Materials Database"}, "ground_state": {"method": "r²SCAN+rVV10", "program": "dft", "energy_above_hull_meV_per_atom": 27, "magnetic_order": "none"}, "notes_on_the_results": {"notes": ["By Löwdin's projections, Sb's valence shell holds 1.35 s and 3.97 p electrons, of which the p orbital along the axis of Vzz holds 1.34 electrons, and the two across it 1.32 each on average. These counts move charge from anions to cations, so they compare only between sites with like neighbours, and to about 0.03 electron. In our tests an imbalance of under 0.2 electron followed the gradient poorly. In a few test crystals an s electron was worth about −19 mm/s of shift, and a p electron +1.", "The remaining notes are on the crystal's structure and ground state.", "r²SCAN puts ytterbium's filled 4f states too high, which often closes a gap. In that functional the crystal's electrons nearly fill whole bands, so the real one may well be a semiconductor.", "Spin–orbit coupling takes the ground state's density of states at the Fermi level from 0.10 to 5.33 per eV per atom. So large a change may come from a sharp peak, and is then unreliable."]}, "run_times": {"this_property": ["r²SCAN+rVV10 single point with electric field gradients, 2 runs (7 atoms): 18 s (864 k-points) and 25 s (1,764 k-points) on 16 vCPUs (Intel Xeon).", "r²SCAN+rVV10 single point (7 atoms, 384 k-points): 49 s on 4 vCPUs (Intel Xeon).", "Together these used 15 vCPU-minutes."]}}